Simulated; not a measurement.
{"formula": "RuO2", "space_group": "Pbcn", "property": "electric field gradients and quadrupole couplings", "method": {"name": "r²SCAN", "program": "dft", "known_error": "In our tests on 74 crystals, none a known magnet or with a U, 83 quadrupole couplings lay typically 10% from the measured ones, but small ones can be far off, and in four salts with nearly degenerate d orbitals Fe's Mössbauer splittings were mostly 1.6 to 3 times too large."}, "notes": ["The gradients are for atoms at rest. Vzz is the tensor's principal value of largest size. A coupling is the size of eQVzz/h, for the isotope's tabulated quadrupole moment Q (Stone, IAEA, INDC(NDS)-0833, 2021).", "The gradients are those of the magnetic state, whose order, uneven filling of the orbitals or slight distortion can give a site a gradient or an asymmetry that the structure's symmetry forbids. Where it makes a site's atoms differ, the largest is given. An NQR line leaves out the hyperfine field of that order, which would split it.", "The remaining notes are on the crystal's structure and ground state.", "Without a U, r²SCAN can turn an insulating oxide or halide with moments into a metal.", "r²SCAN can give a metal moments that are too large, or that the real one lacks, and can choose the wrong order."], "caution": "Some of these results are doubtful; see the notes after them.", "structure": {"cell": {"a": 4.349, "b": 5.575, "c": 5.119}, "sites": [["Ru", "4c", 0, 0.1442, 0.25], ["O", "8d", 0.2375, 0.1155, 0.5819]], "relaxed_in": "r²SCAN", "starting_structure": "a calculated one from the Open Quantum Materials Database"}, "values": {"sites": {"Ru": {"Vzz_1e21_V_per_m2": -6.03, "asymmetry": 0.42, "isotope": "101Ru", "quadrupole_coupling_size_MHz": 67.1, "highest_NQR_line_MHz": 19.5}, "O": {"Vzz_1e21_V_per_m2": -4.6, "asymmetry": 0.62, "Vzz_axis": "at 82° to its shortest bond (to Ru)", "isotope": "17O", "quadrupole_coupling_size_MHz": 2.85, "highest_NQR_line_MHz": 0.802}}}, "ground_state": {"method": "r²SCAN", "program": "dft", "energy_above_hull_meV_per_atom": 49, "magnetic_order": "antiferromagnetic"}, "notes_on_the_results": {"notes": ["By Löwdin's projections, O's p orbital along the axis of Vzz holds 1.67 electrons, and the two across it 1.58 each on average. These counts move charge from anions to cations, so they compare only between sites with like neighbours, and to about 0.03 electron. In our tests an imbalance of under 0.2 electron followed the gradient poorly.", "At Ru, a coarser mesh of k-points may change the gradient by up to a quarter, or by 0.04 × 10²¹ V/m² where it is small.", "The remaining notes are on the crystal's structure and ground state.", "The crystal lies 49 meV per atom above another structure of this formula, a measured one (COD 9007541) in space group P4_2/mnm.", "The ground state leaves out spin–orbit coupling, which is strong on Ru, and can change or remove the moments, and with them the order and any gap."]}, "run_times": {"this_property": ["r²SCAN single point with electric field gradients, 2 runs (12 atoms, spin-polarised): 52 s (672 k-points) and 63 s (1,440 k-points) on 16 vCPUs (AMD EPYC).", "r²SCAN single point (12 atoms, 672 k-points, spin-polarised): 66 s on 16 vCPUs (AMD EPYC).", "Together these used 48 vCPU-minutes."]}}